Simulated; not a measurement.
{"formula": "LiTiCoGe", "space_group": "F-43m", "property": "orbital make-up of the electronic states", "method": {"name": "r²SCAN, with Löwdin's projections of the states", "program": "our DFT code", "known_error": "In our tests on 61 crystals, our DFT code and VASP agreed within 0.05 eV on a centre and 1 point on a share nine times in ten, but another choice of orbitals often changes a share by 10 to 60% of itself, and typically moves a centre by 0.1 eV, or by 0.3 for an early metal's d and 0.7 for a metal's p."}, "notes": ["Our DFT code projects the states on free atoms' orbitals, made orthogonal by Löwdin's method, and our own script averages over energy, so counts and shares are approximate.", "A shell's centre is the mean energy of the middle 80% of its filled states, over all its element's atoms, and its marks are the means around their 10% and 90% points. Its count includes its share of the bonds, so a formally empty shell has one too.", "Energies are from the valence-band top, and states are counted down to −12 eV, or −17 for Ti 3d, Ge 4s and Ge 4p. A shell may have gaps between its marks, so its centre is a mean and needn't be a level. Weight in a distant band can pull a mark far out, and the centre too.", "The shares of the highest filled and the lowest empty state are means over any states that are degenerate with them. Those within 0.3 eV can differ, since a flatter band nearby can outweigh that state.", "The rest of the states lies in shells that aren't named, such as most elements' outer s, or in no orbital, as between the atoms. Most metals' empty p shells aren't projected on, so their neighbours' counts and shares take in part of that weight.", "The remaining notes are on the crystal's structure and ground state.", "In an intermetallic compound, boride, carbide or silicide of a transition metal, the gap in r²SCAN can be too wide as well as too narrow."], "values": {"filled_shells": {"Ti 3d": {"electrons_per_atom": 3.0, "centre_eV": -1.5, "lower_mark_eV": -4.3, "upper_mark_eV": -0.3}, "Co 3d": {"electrons_per_atom": 8.0, "centre_eV": -1.42, "lower_mark_eV": -3.1, "upper_mark_eV": -0.5}, "Ge 4s": {"electrons_per_atom": 1.4, "centre_eV": -9.19, "lower_mark_eV": -10.0, "upper_mark_eV": -6.6}, "Ge 4p": {"electrons_per_atom": 3.5, "centre_eV": -3.17, "lower_mark_eV": -4.9, "upper_mark_eV": -0.7}}, "shares_within_0.3_eV_of_the_valence_band_top_percent": {"Co 3d": 40, "Ti 3d": 38, "Ge 4p": 15, "the rest": 7}, "shares_within_0.3_eV_of_the_conduction_band_bottom_percent": {"Ti 3d": 51, "Co 3d": 36, "Ge 4p": 9, "the rest": 4}, "shares_of_the_highest_filled_state_percent": {"Co 3d": 56, "Ti 3d": 25, "Ge 4p": 13, "the rest": 7}, "shares_of_the_lowest_empty_state_percent": {"Co 3d": 49, "Ti 3d": 39, "Ge 4p": 8, "the rest": 4}}, "structure": {"cell": {"a": 5.785}, "sites": [["Li", "4a", 0, 0, 0], ["Ti", "4c", 0.25, 0.25, 0.25], ["Co", "4b", 0.5, 0.5, 0.5], ["Ge", "4d", 0.75, 0.75, 0.75]], "relaxed_in": "r²SCAN", "starting_structure": "a calculated one from the Open Quantum Materials Database"}, "ground_state": {"method": "r²SCAN", "program": "our DFT code", "energy_above_hull_meV_per_atom": 0, "magnetic_order": "none"}, "run_times": {"this_property": ["Our DFT code, r²SCAN single point with density of states (4 atoms, 8×8×8 k-mesh, 17×17×17 k-mesh for the density of states): 7 s on 4 vCPUs (AMD EPYC)."]}}